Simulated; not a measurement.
{"formula": "MgGa2GeN4", "space_group": "I-42m", "property": "Seebeck coefficient against doping and temperature", "of": {"carriers": "holes"}, "method": {"name": "Boltzmann equation at a constant relaxation time, on HSE06's bands with spin–orbit coupling, as our own script fitted them to its levels and r²SCAN's", "program": "The DFT code and BoltzTraP2 26.3.1"}, "notes": ["BoltzTraP2 interpolated the bands from 214 k-points that symmetry leaves distinct, and misses further points near the edges by about 1 meV.", "Each mass is that of one parabolic band with as many holes and the same conductivity or Seebeck coefficient.", "The values without an axis are for grains of all orientations side by side.", "While one sign of carrier conducts, the coefficient depends on how the relaxation time changes with energy, and not on its length. The second set of values has scattering in proportion to the density of states, which in doped crystals missed measurements by more, nearly always falling short, and sometimes had the wrong sign.", "Doping only moves the Fermi level in the static crystal's bands, which is crude at 10²¹ per cm³. Phonon drag and polarons are left out, and whether the crystal can be so doped or so heated isn't calculated.", "The remaining notes are on the crystal's structure and ground state.", "The gap in r²SCAN is typically 20 to 30% too narrow, by our tests."], "caution": "Some of these results are doubtful; see the notes after them.", "structure": {"cell": {"a": 4.574, "c": 8.815}, "sites": [["Mg", "2a", 0, 0, 0], ["Ga", "4d", 0, 0.5, 0.25], ["Ge", "2b", 0, 0, 0.5], ["N", "8i", 0.2319, 0.2319, 0.3742]], "relaxed_in": "r²SCAN", "starting_structure": "a calculated one from the Alexandria database"}, "values": {"net_doping_per_cm3": [1e+18, 1e+19, 1e+20, 1e+21], "seebeck_coefficient_microvolt_per_K": {"300 K": [620, 424, 244, 100], "600 K": [740, 542, 347, 168], "900 K": [798, 600, 403, 214]}, "seebeck_coefficient_with_scattering_by_density_of_states_microvolt_per_K": {"300 K": [476, 284, 134, 60], "600 K": [635, 438, 251, 107], "900 K": [712, 514, 320, 146]}, "seebeck_coefficient_by_axis_microvolt_per_K": {"a": {"300 K": [625, 428, 244, 99], "600 K": [739, 541, 346, 167], "900 K": [796, 598, 401, 212]}, "c": {"300 K": [612, 417, 242, 101], "600 K": [741, 543, 348, 170], "900 K": [802, 603, 406, 218]}}, "conductivity_over_relaxation_time_1e18_per_ohm_m_s": {"300 K": [0.027, 0.27, 2.6, 24], "600 K": [0.024, 0.24, 2.4, 23], "900 K": [0.022, 0.22, 2.2, 21]}, "conductivity_over_relaxation_time_by_axis_1e18_per_ohm_m_s": {"a": {"300 K": [0.026, 0.26, 2.6, 24], "600 K": [0.024, 0.24, 2.4, 23], "900 K": [0.022, 0.22, 2.1, 21]}, "c": {"300 K": [0.029, 0.29, 2.7, 25], "600 K": [0.026, 0.26, 2.5, 24], "900 K": [0.024, 0.24, 2.4, 23]}}, "fermi_level_below_the_valence_band_top_eV": {"300 K": [-0.1, -0.04, 0.03, 0.13], "600 K": [-0.29, -0.17, -0.04, 0.11], "900 K": [-0.5, -0.32, -0.14, 0.06]}, "conductivity_mass_in_electron_masses": {"300 K": [1.0, 1.1, 1.1, 1.2], "600 K": [1.2, 1.2, 1.2, 1.2], "900 K": [1.3, 1.3, 1.3, 1.3]}, "seebeck_mass_in_electron_masses": {"300 K": [2.7, 2.7, 3.0, 3.6], "600 K": [3.4, 3.4, 3.4, 3.6], "900 K": [3.5, 3.5, 3.5, 3.6]}, "highest_power_factor_over_relaxation_time_1e10_W_per_m_K2_s": {"300 K": 24, "600 K": 65, "900 K": 97}, "doping_at_that_power_factor_per_cm3": {"300 K": 8e+20, "600 K": 1e+21, "900 K": 1e+21}, "seebeck_coefficient_at_that_power_factor_microvolt_per_K": {"300 K": 114, "600 K": 168, "900 K": 214}, "gap_of_these_bands_eV": 3.43}, "ground_state": {"method": "r²SCAN", "program": "dft", "energy_above_hull_meV_per_atom": 24, "magnetic_order": "none"}, "notes_on_the_results": {"notes": ["The bands are r²SCAN's, corrected by a fit to HSE06's own levels at 48 k-points. Near the edges the fit misses a point that is left out of it by about 2 meV, on average.", "The bands have a gap of 3.43 eV, against a gap of 2.62 eV in r²SCAN with spin–orbit coupling.", "Within 0.3 eV of their top, the valence bands have maxima at Γ (one valley) and at Γ (one valley, shared by 2 bands, 0.06 eV lower).", "The highest power factor is sought among the dopings of 10¹⁷ to 10²¹ per cm³ that give the coefficient the carriers' own sign, and leave the Fermi level within 0.5 eV of the gap. At 600 and 900 K it is still rising at one of those limits."], "on_the_method": {"known_error": "In our only tests with gaps over 1 eV in r²SCAN, on three oxides and TiCoSb, whose gaps reach 2.2 eV, it fell short of all 14 measured coefficients, typically by a third."}}, "run_times": {"this_property": ["r²SCAN+SOC single point with band energies, 3 runs (8 atoms, 5×5×5 k-mesh): from 9 s (bands at 50 k-points) to 19 s (bands at 78 k-points) on 16 vCPUs (AMD EPYC), summing to 42 s.", "r²SCAN+SOC single point with band energies, 2 runs (8 atoms, 5×5×5 k-mesh): 7 s (bands at 5 k-points) and 7 s (bands at 12 k-points) on 4 vCPUs (AMD EPYC).", "Gaussian-process model of a hybrid's correction to the bands, 3 runs: 2 s each on 4 vCPUs (AMD EPYC), summing to 6 s.", "HSE06+SOC single point with band energies, 2 runs (8 atoms, 75 k-points, light settings): 81 s (bands at 20 k-points) and 1.9 min (bands at 16 k-points) on 16 vCPUs (AMD EPYC).", "BoltzTraP2, band interpolation and Boltzmann transport (8 atoms, 14 bands, 214 irreducible k-points): 23 s on 4 vCPUs (AMD EPYC).", "BoltzTraP2, band interpolation and search for valleys (8 atoms, 14 bands, 214 irreducible k-points): 21 s on 4 vCPUs (AMD EPYC).", "Together these used 67 vCPU-minutes."]}}